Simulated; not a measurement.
{"material": "A free film of α (corundum, R-3c) Ga2O3 with (01-12) faces, 4 layers of cations thick, at its crystal's own lattice, bare", "series": ["A free film of α (corundum, R-3c) Ga2O3 with (01-12) faces, at its crystal's own lattice, bare. What changes is the thickness."], "method": "Plane-wave PAW DFT in VASP 6.6.1, with static nuclei and a 600 eV cutoff, on a neutral periodic film of Ga8O12 with 14 Å of vacuum and a dipole correction. It was cut from the crystal's r²SCAN+rVV10 structure (indexed on a cell of 4.991, 4.991 and 13.437 Å at 90.0°, 90.0° and 120.0°), with a face of 4.991 × 5.326 Å at 90.0°. Energies are on a 2×3 k-mesh that is shifted off Γ. Levels are on a 4×4 one with Γ, which can miss a band's edge, and so are HSE06's energies, as differences from r²SCAN+rVV10's. One-shot HSE06 is HSE06's energy and levels on r²SCAN+rVV10's orbitals, without self-consistency. There is no vibrational energy, substrate or electrode. The learned potential PET-MAD, with an electrostatic term of ours, relaxed 314 arrangements of a face on 2 cuts of the crystal, with the inside held, and then 19 whole films. It also relaxed 1 start made from the forms that like films take at another thickness or strain, in a smaller cell or in a like compound. With steps from PET-MAD, r²SCAN+rVV10 relaxed 1 structure. No larger cell was searched, and no other phase unless this film or a like one fell into it. Every atom was free, with no symmetry. The other functionals' values are single points on that structure and on its crystal's. By our own marks, a film keeps its phase if at most a twentieth of its middle layers' bonds break, as few are new, and as vectors they lie within 0.35 Å of the crystal's on average. A bond that moves by over 1.2 Å counts as broken.", "known_errors": ["r²SCAN+rVV10's bare surface energies, as means over Wulff shapes, against 17 measured on oxides, nearly all by calorimetry on powders: 28% off on average (our mark is 25%), and 7 are too large in size; the changes between them are 79% off (mark 50%), and 37 of 49 go the right way. This missed our marks. The measurements disagree too: monoclinic ZrO2 has 3.45 J/m² by its heat of solution (Radha et al., 2009), and 1.93 by that of adsorbing water (Drazin and Castro, 2015).", "r²SCAN+rVV10's shifts of the outer atoms, against 18 from diffraction on TiO2, Al2O3, MgO and ZnO: 64% off on average (our mark is 40%), and 12 are too large in size; 16 of 18 have the right sign. This missed our marks.", "The crystals' ionisation energies in HSE06, one-shot or self-consistent, against 9 from photoemission on oxides and GaN: 7% off on average (our mark is 10%), and 3 are too large in size; the changes between them are 71% off (mark 50%), and 24 of 27 go the right way. This missed our marks.", "A search with twice the effort, from another seed, found a lower form, by over 0.02 J/m², in 0 of 40 bare films that keep their phase. The largest gain was 0.00 J/m², or 0% of their mean surface energy.", "The records give the forms so found, but a film with no such start may have missed as much.", "In PBEsol, Quantum ESPRESSO's energies for each area differ from VASP's by 1.1% on average, in 82 of our bare films.", "On average over the 11 of our bare Ga2O3 films that had both, one-shot HSE06 differs from self-consistent HSE06 by 0.3% in the energy for each area, +0.09 eV (+1.2%) in the ionisation energy and +0.02 eV (+0.5%) in the gap."], "thickness_at_the_crystal's_density_nm": 0.73, "r²SCAN+rVV10_phase": "Of the 32 bonds that its middle has as cut, it has broken 0, and it has made 0 new. As vectors they lie 0.15 Å from the crystal's. The coordination there is 5.7. So it keeps its phase.", "energies": {"about": "The film's energy over that of its crystal, for the area of its two faces, so it's their mean.", "surface_energy_J_per_m2": {"r²SCAN+rVV10": 1.74, "r²SCAN": 1.501, "PBEsol": 1.359, "LDA": 1.561, "one-shot HSE06": 1.356, "HSE06": 1.352, "spread_as_percent_of_the_main_value": 22}, "the_compound's_usual_phase": "β (C2/m)", "the_film's_energy_over_that_phase's_crystal_meV_per_cation": {"r²SCAN+rVV10": 720.1, "r²SCAN": 651.1, "PBEsol": 588.2, "LDA": 641.1, "one-shot HSE06": 635.0, "HSE06": 634.1}, "its_own_crystal's_part_of_that_meV_per_cation": {"r²SCAN+rVV10": -1.3, "r²SCAN": 28.6, "PBEsol": 24.7, "LDA": -6.1, "one-shot HSE06": 72.4, "HSE06": 73.3}}, "r²SCAN+rVV10_stress": {"about": "The film's stress beyond its crystal's, as the mean of its two faces. It's positive where a face would shrink, and x is along the cell's first axis.", "surface_stress_N_per_m": {"xx": -0.56, "yy": 1.25, "xy": 0.0}}, "levels_eV": {"the_top's_vacuum_over_the_bottom's": {"r²SCAN+rVV10": 0.0, "r²SCAN": 0.0, "PBEsol": 0.0, "LDA": 0.0, "HSE06": 0.0}, "about_the_edges": "Against the vacuum beside each face. The film's own edges are its last filled and first empty levels, wherever in the film they lie. The crystal's edges are those of the bulk, placed by the mean potential at the middle layers' cations, so they leave out surface states and confinement.", "the_film's_own_edges": {"r²SCAN+rVV10": {"top": {"ionisation_energy": 6.96, "electron_affinity": 4.04}, "bottom": {"ionisation_energy": 6.96, "electron_affinity": 4.05}, "gap": 2.91}, "one-shot HSE06": {"top": {"ionisation_energy": 7.78, "electron_affinity": 3.77}, "bottom": {"ionisation_energy": 7.78, "electron_affinity": 3.77}, "gap": 4.02}, "HSE06": {"top": {"ionisation_energy": 7.65, "electron_affinity": 3.63}, "bottom": {"ionisation_energy": 7.65, "electron_affinity": 3.64}, "gap": 4.01}}, "the_crystal's_edges": {"r²SCAN+rVV10": {"top": {"ionisation_energy": 7.21, "electron_affinity": 3.71}, "bottom": {"ionisation_energy": 7.21, "electron_affinity": 3.71}, "gap": 3.5}, "one-shot HSE06": {"top": {"ionisation_energy": 7.98, "electron_affinity": 3.4}, "bottom": {"ionisation_energy": 7.98, "electron_affinity": 3.4}, "gap": 4.58}, "HSE06": {"top": {"ionisation_energy": 7.85, "electron_affinity": 3.23}, "bottom": {"ionisation_energy": 7.85, "electron_affinity": 3.23}, "gap": 4.62}}}, "r²SCAN+rVV10_structure": {"about": "Coordinations are Hoppe's effective ones, with their weighted bond lengths. An anion's charge is Bader's, with its hydrogens'. A face's anions are those down to 1.2 Å under its outer layer of cations.", "space_group_within_0.05_A": "P2_1/c", "its_cut_leaves_two_like_faces": true, "the_crystal": {"coordination": 5.7, "bond_A": 1.984, "bader_charge_e": 1.98, "anions": ["6 O on 4 cations at 2.00 Å, -1.32 e"]}, "layers_of_cations_from_the_top": {"coordination": [4.7, 5.6, 5.7, 4.7], "bond_A": [1.942, 1.984, 1.985, 1.942], "bader_charge_e": [1.92, 1.96, 1.96, 1.92]}, "spacings_between_them_A": [1.347, 2.233, 1.347], "their_changes_from_the_crystal's_percent": [-12.1, 6.2, -12.1], "each_face's_anions_and_any_foreign_ones_inside": {"top": ["2 O on 3 cations at 1.93 Å, -1.26 e", "2 O on 4 cations at 2.01 Å, -1.29 e"], "bottom": ["2 O on 3 cations at 1.93 Å, -1.26 e", "2 O on 4 cations at 2.01 Å, -1.29 e"]}, "cell_A": [[4.991, 0.0, 0.0], [0.0, 5.326, 0.0], [0.0, 0.0, 19.8]], "fractional_positions": {"O": "0.1537 0.2788 0.6452; 0.3482 0.7788 0.6452; 0.6969 0.1672 0.5980; 0.8050 0.6672 0.5980; 0.1571 0.0260 0.5318; 0.3448 0.5259 0.5318; 0.8448 0.3651 0.4682; 0.6571 0.8651 0.4682; 0.1968 0.7241 0.4020; 0.3051 0.2241 0.4020; 0.6536 0.6124 0.3548; 0.8483 0.1124 0.3548", "Ga": "0.0307 0.9467 0.6244; 0.4712 0.4467 0.6244; 0.9949 0.3898 0.5564; 0.5069 0.8898 0.5564; 0.0069 0.0018 0.4436; 0.4949 0.5018 0.4436; 0.9712 0.4446 0.3756; 0.5307 0.9446 0.3756"}}, "run_times": ["a crystal's r²SCAN+rVV10 relaxation in VASP, with steps from PET-MAD, 2 runs (10 atoms): 616 to 629 s each on 16 vCPUs (AMD EPYC).", "a search of the faces with the learned potential PET-MAD, 3 runs (20 atoms): 80 to 141 s each on 16 vCPUs (AMD EPYC).", "a film's r²SCAN+rVV10 relaxation in VASP, with steps from PET-MAD (20 atoms): 452 s on 16 vCPUs (Intel Xeon).", "relaxations with the learned potential PET-MAD, 2 runs (20 atoms): 16 to 20 s each on 8 vCPUs (AMD EPYC).", "a film's single points in VASP, in r²SCAN+rVV10, r²SCAN, PBEsol and the LDA, with Bader's charges by critic2 (20 atoms): 384 s on 16 vCPUs (AMD EPYC).", "a film's one-shot HSE06 single point in VASP, after one in r²SCAN+rVV10 (20 atoms): 327 s on 16 vCPUs (AMD EPYC).", "a film's HSE06 single point in VASP, after one in r²SCAN+rVV10 (20 atoms): 1,448 s on 32 vCPUs (AMD EPYC).", "a crystal's single points in VASP, in r²SCAN+rVV10, r²SCAN, PBEsol and the LDA, with Bader's charges by critic2 (10 atoms): 284 s on 8 vCPUs (AMD EPYC).", "a crystal's one-shot HSE06 single point in VASP, after one in r²SCAN+rVV10, 3 runs (10 atoms): 357 to 472 s each on 16 vCPUs (AMD EPYC, Intel Xeon).", "a crystal's HSE06 single point in VASP, after one in r²SCAN+rVV10, 3 runs (10 atoms): 3,174 to 6,189 s each on 32 vCPUs (AMD EPYC, Intel Xeon).", "a crystal's single points in VASP, in r²SCAN+rVV10, r²SCAN, PBEsol and the LDA, with Bader's charges by critic2, 2 runs (10 atoms): 281 to 400 s each on 16 vCPUs (AMD EPYC, Intel Xeon)."]}